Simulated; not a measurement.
{"formula": "Mg5CdS6", "space_group": "C2/m", "property": "doping limits", "method": {"name": "r²SCAN supercells of the charged native defects, at one k-point, corrected for their size, and set against HSE06's band edges", "program": "VASP 6.6.1, with our DFT code for the band edges and the permittivity, and pydefect 0.10.1 for the correction", "known_error": "Where two crystals' limits differed by 0.75 eV or more, the one with the lower value had reached the higher measured carrier density in 26 of 26 p-type pairs, mostly against three oxides, and 36 of 47 n-type ones, and in wide gaps the limits can be too hopeful by 0.7 eV or more."}, "notes": ["The limits are from vacancies of Mg, Cd and S; interstitial Mg, Cd and S; the antisites S on Mg, S on Cd, Mg on S and Cd on S. Net charges are in brackets, with any spin. With its electrons paired, each is taken at its usual charges, or, if it has none, at growing charges of both signs, up to one that is too great for it, and beyond 4 only as far as its ions' full charges lead. Unpaired electrons are tried where one of those states has a level for them. A listed state needn't be the defect's stable one anywhere in the gap, and at a high charge may include carriers that the host traps beside it. The supercell has 48 atoms, and its images lie 9.8 Å apart. There, at one mean-value k-point, away from Γ, VASP relaxed 92 defect structures with PBEsol, and then, with r²SCAN, each defect's best at each charge that it held. A relaxation stops, often at its first step in the second functional, once it is predicted to gain under 4 meV more in the first or 8 meV in the second, and that gain is counted. One that runs out of steps may have up to 50 meV left. The size correction (after Kumagai and Oba) uses a static permittivity of 16.6 to 16.9 by axis.", "A limit is the Fermi level at which the first of these native defects costs nothing, and says nothing of whether a dopant dissolves or is shallow.", "The remaining notes are on the crystal's structure and ground state.", "The gap in r²SCAN is typically 20 to 30% too narrow, by our tests."], "structure": {"cell": {"a": 6.436, "b": 11.143, "c": 6.434, "beta": 109.52}, "sites": [["Mg", "2a", 0, 0, 0], ["Mg", "4g", 0, 0.3349, 0], ["Mg", "4h", 0, 0.1674, 0.5], ["Cd", "2d", 0, 0.5, 0.5], ["S", "4i", 0.244, 0, 0.7561], ["S", "8j", 0.2448, 0.1704, 0.2466]], "relaxed_in": "r²SCAN", "starting_structure": "a calculated one from the Alexandria database"}, "values": {"host_band_gap_eV": 3.06, "p_type_limit_above_valence_band_eV": 0.04, "n_type_limit_below_conduction_band_eV": 0.67, "growth_for_these_limits": "the best for each doping"}, "ground_state": {"method": "r²SCAN", "program": "our DFT code", "energy_above_hull_meV_per_atom": 26, "magnetic_order": "none"}, "notes_on_the_results": {"notes": ["Aligned by the mean electrostatic potential, HSE06's valence-band top lies 0.42 eV below r²SCAN's, and its conduction-band bottom 0.03 eV above r²SCAN's, whose gap is 2.62 eV with the supercell's settings. The chemical potentials are bounded by the crystal's competing phases, calculated in our DFT code with r²SCAN at 0 K. Any lower form of its own formula is ignored. These energies put the crystal 26 meV per atom above its competing phases of other formulas, which is within the functional's error, so it is taken as level with them, which narrows the chemical potentials' range or fixes them.", "p-type limit: 0.04 eV, counted from the valence-band top into the gap. With the Fermi level there, the S vacancy (2+) costs nothing. The mean of this limit and that from DD-RSH-CAM's edge is too near zero to tell whether p-type doping is hindered. This is with chemical potentials, counted from the elements at 0 K, of −3.35 eV for Mg, −1.62 eV for Cd and 0.00 eV for S, in equilibrium with elemental S, solid CdS from the Materials Project and solid MgS from the Materials Project.", "In that growth, with the Fermi level at the valence-band top, the formation energies, in the order in which the donors would pin it, are −0.08 eV for the S vacancy (2+), 0.24 eV for S on Mg (2+), 0.35 eV for S on Cd (2+), 2.33 eV for Mg on S (4+), 2.59 eV for Cd on S (4+), 1.50 eV for interstitial Mg (2+), 1.66 eV for interstitial Cd (2+), 2.53 eV for Cd on S (3+, spin 1/2), 1.10 eV for S on Mg (+, spin 1/2), 1.15 eV for S on Cd (+, spin 1/2), 3.59 eV for Mg on S (3+, spin 1/2), 2.52 eV for Cd on S (2+), 2.00 eV for the S vacancy (+, spin 1/2), 5.14 eV for Mg on S (2+), 3.89 eV for interstitial Mg (+, spin 1/2), 4.01 eV for interstitial Cd (+, spin 1/2), 4.84 eV for Cd on S (+, spin 1/2) and 7.51 eV for Mg on S (+, spin 1/2). Where a defect costs more at a greater charge, by these energies it never takes that charge with the Fermi level in the gap. Around the S vacancy (2+), its 5 nearest Mg (at first 2.59 to 2.64 Å away) move about 0.3 Å outwards, and its nearest Cd (at first 2.68 Å away) moves about 0.2 Å outwards.", "n-type limit: 0.67 eV, counted from the conduction-band bottom into the gap. With the Fermi level there, the Cd vacancy (2−) costs nothing. This is with chemical potentials, counted from the elements at 0 K, of −1.73 eV for Mg, 0.00 eV for Cd and −1.62 eV for S, in equilibrium with elemental Cd, solid CdS from the Materials Project and solid MgS from the Materials Project.", "In that growth, with the Fermi level at the conduction-band bottom, the formation energies, in the order in which the acceptors would pin it, are −1.33 eV for the Cd vacancy (2−), −1.12 eV for the Mg vacancy (2−), 3.30 eV for S on Mg (4−), 3.35 eV for S on Mg (3−, spin 1/2), 2.36 eV for S on Mg (2−), 6.66 eV for Cd on S (4−), 5.62 eV for Cd on S (3−, spin 1/2), 4.29 eV for interstitial S (2−), 4.86 eV for Cd on S (2−), 8.25 eV for Mg on S (2−), 4.21 eV for interstitial S (−, spin 1/2), 4.23 eV for S on Mg (−, spin 1/2), 4.40 eV for Cd on S (−, spin 1/2) and 7.51 eV for Mg on S (−, spin 1/2). Where a defect costs more at a greater charge, by these energies it never takes that charge with the Fermi level in the gap. Around the Cd vacancy (2−), its 6 nearest S (at first 2.68 Å away) move about 0.05 Å outwards.", "HSE06 often falls short in a gap this wide. DD-RSH-CAM, a hybrid whose exact exchange follows the crystal's screening in r²SCAN, puts the band edges 3.7 eV apart, by our DFT code and without spin–orbit coupling. With its edges in place of HSE06's, the same defects would give a p-type limit of 0.37 eV and an n-type limit of 0.95 eV. In our tests on four oxides and nitrides, published n-type limits lay within about 0.2 eV of DD-RSH-CAM's, and three p-type ones between the two hybrids'.", "S on Mg (4+), S on Mg (3+), S on Cd (4+) and S on Cd (3+) are left out, since each doesn't hold that charge here, and takes electrons from the valence band or from distant atoms. The S vacancy (2−), the S vacancy (−), Mg on S (4−) and Mg on S (3−) are left out, since each doesn't hold that charge here, and gives electrons to the conduction band or to distant atoms. Whether a defect holds a charge was tested only in PBEsol or r²SCAN, so a state that is left out might be held with the Fermi level between r²SCAN's band edge and HSE06's. The p-type limit lies beyond r²SCAN's own band edge, so such a state could pin the Fermi level sooner. A hole or an electron in a wide orbital that is made of a band's own states is taken to move with that band's edge from r²SCAN to HSE06. The formation energies above include that change, which is 0.05 eV for Cd on S (4−) and 0.03 eV for Cd on S (3−, spin 1/2)."]}, "run_times": {"this_property": ["Our DFT code, r²SCAN single point (12 atoms, 36 k-points): 10 s on 4 vCPUs (AMD EPYC).", "Our DFT code, HSE06 single point with band energies (12 atoms, 36 k-points, bands at 3 k-points): 44 s on 16 vCPUs (AMD EPYC).", "Our DFT code, r²SCAN single point with band energies (12 atoms, 100 k-points, bands at 4 k-points): 17 s on 4 vCPUs (AMD EPYC).", "Our DFT code, r²SCAN DFPT Γ-point phonons, permittivity and Born charges with their ground state (12 atoms, 80 k-points, further k-points of its own for the field's response): 46 s on 16 vCPUs (AMD EPYC).", "pydefect, finite-size charge corrections, 124 runs: 2 to 3 s each on 4 vCPUs (AMD EPYC), summing to 5.0 min.", "Our DFT code, r²SCAN DFPT permittivity and Born charges with their ground state (12 atoms, 80 k-points, further k-points of its own for the field's response): 27 s on 16 vCPUs (AMD EPYC).", "Our DFT code, RPA@r²SCAN dielectric matrix at one q-point with its ground state (12 atoms, 3 k-points, 907 empty bands, 150 eV screening cutoff): 17 s on 16 vCPUs (Intel Xeon).", "Our DFT code, DD-RSH-CAM single point (12 atoms, 36 k-points): 28 s on 16 vCPUs (AMD EPYC).", "Our DFT code, DD-RSH-CAM's screened stand-in single point with band energies (12 atoms, 36 k-points, bands at 3 k-points): 78 s on 16 vCPUs (AMD EPYC).", "Its runs, timed or not, include those on the perfect crystal, and any on an element, but not those behind its hull of competing phases."]}}